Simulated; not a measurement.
{"formula": "YCuPH", "space_group": "P4/nmm", "property": "plasma frequency and Fermi velocity", "method": {"name": "r²SCAN", "program": "The DFT code and BoltzTraP2 26.3.1", "known_error": "In our tests on 28 metals, its plasma frequencies missed the measured ones by 13% in the median and were mostly too high, most of all in the magnets Fe and FeSn, at 1.7 and 2.6 times the measured."}, "notes": ["BoltzTraP2 interpolated the bands from 7800 irreducible k-points. The sums over the Fermi surface are at 300 K, without spin–orbit coupling. The plasma frequency is Drude's, unscreened. All electrons are taken to have one mean free path λ, which isn't calculated. Correlations that make electrons heavier are left out."], "caution": "Some of these results are doubtful; see the notes after them.", "structure": {"origin_choice": 2, "cell": {"a": 3.752, "c": 7.852}, "sites": [["Y", "2c", 0.25, 0.25, 0.3271], ["Cu", "2a", 0.75, 0.25, 0], ["P", "2c", 0.25, 0.25, 0.8111], ["H", "2b", 0.75, 0.25, 0.5]], "relaxed_in": "r²SCAN", "starting_structure": "a calculated one from the Alexandria database"}, "values": {"plasma_frequency_eV": 0.55, "rms_fermi_velocity_1e5_m_per_s": 2.23, "resistivity_times_mean_free_path_1e-16_ohm_m2": 417, "lowest_plasma_frequency_eV": 0.3, "highest_plasma_frequency_eV": 0.64, "resistivity_times_mean_free_path_along_best_axis_1e-16_ohm_m2": 315, "resistivity_times_mean_free_path_along_worst_axis_1e-16_ohm_m2": null}, "ground_state": {"method": "r²SCAN", "program": "dft", "energy_above_hull_meV_per_atom": 0, "magnetic_order": "none"}, "notes_on_the_results": {"notes": ["The plasma frequency is 0.64 eV in the ab plane and 0.30 along c, with a root mean square of 0.55. On their own k-mesh, these sums have 0.032 states per eV and atom at the Fermi level.", "The resistivity times λ is 315 × 10⁻¹⁶ Ω m² in the ab plane and 1200 along c, with a harmonic mean of 417. A product of over 999 isn't given as a value, since it is only rough, and the k-mesh's noise can make it far too low.", "In this method it has few carriers, whose number rests on a slight overlap of the bands, so these figures are only rough.", "The remaining notes are on the crystal's structure and ground state.", "The ground state's bands, in r²SCAN, touch or overlap only slightly, and that functional can close a real gap."]}, "run_times": {"this_property": ["r²SCAN single point with band energies, 2 runs (8 atoms, 384 k-points): 13 s (bands at 192 k-points) and 18 s (bands at 75 k-points) on 4 vCPUs (Intel Xeon).", "r²SCAN single point with band energies, 13 runs (8 atoms, 384 k-points): from 5 s (bands at 320 k-points) to 23 s (bands at 1,950 k-points) on 16 vCPUs (Intel Xeon), summing to 2.4 min.", "BoltzTraP2, band interpolation and Boltzmann transport, 5 runs (8 atoms): from 3 s (3 bands, 75 irreducible k-points) to 56 s (4 bands, 2,907 irreducible k-points) on 4 vCPUs (Intel Xeon), summing to 79 s.", "BoltzTraP2, band interpolation and Boltzmann transport (8 atoms, 4 bands, 7,800 irreducible k-points): 4.6 min on 32 vCPUs (Intel Xeon).", "Together these used 3.2 vCPU-hours."]}}